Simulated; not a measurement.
{"formula": "TmPtSn", "space_group": "P-62m", "property": "relaxed structure and formation energy", "method": {"name": "r²SCAN", "program": "our DFT code", "known_error": "On compounds of trivalent lanthanides with 4f in the core in our tests, it missed measured volumes by 1.5% and five formation enthalpies by 0.1 eV per atom on average. Its competing phases and elements may have used one too. Put on one zero, their energies agreed within 0.13 meV per atom in nine of ten, but about one magnetic run in fifty ended in another state."}, "notes": ["A learned potential took the relaxation's first steps, and DFT finished it. No distortion of lower symmetry was looked for, except any that an order of spins or orbitals brings, so the crystal may be unstable against one.", "The values with spin–orbit coupling rest on a further run, with no atom moved. All the others leave it out. In our tests on six compounds, our DFT code and VASP differed by 0.01 eV per atom on average in the coupling's effect on the formation energy. The coupling's change in the states at the Fermi level is from a coarse mesh of k-points, which in our tests left it up to 0.06 per eV per atom off.", "The hull is built from a list of measured and predicted phases of these elements, in the same method. Most of those were relaxed by a learned potential and then loosely by DFT, which in a few left the potential's cell as it was.", "The states at the Fermi level are averaged over about 0.1 eV.", "A label such as Pt1 counts that element's sites, in the structure's order.", "The formation energy is relative to hcp Tm (taken without spin, though weak 5d moments would lower it by about 25 meV per atom), fcc Pt and grey Sn.", "Tm is calculated as trivalent, with its 4f electrons held in the core, so their moment and levels are left out. Its PAW file is pslibrary's, regenerated with an added f projector that was set by agreement with VASP.", "Holding 4f in the core leaves false steps in formation energy from one lanthanide to the next. The energy above the hull mostly cancels these steps. r²SCAN puts grey tin, the reference for Sn, about 0.1 eV per atom too far below white tin, the metal (against the real difference in Mehl et al., arXiv:2010.07168). So a metal's formation energy can be about 0.1 eV too high for each Sn atom, as our fit to measured intermetallics also finds, with a wide scatter. That changes its energy above the hull only where elemental Sn is a competing phase. A frozen 4f shell overstates the lanthanides' contraction. In our r²SCAN tests against measured cells, insulators' volumes were typically 2% too large with Pr or Nd and 1 to 2% too small with Dy to Tm, against 0.5% too large with Y, La or Lu.", "Its values with spin–orbit coupling are our DFT code's without it, plus the changes that VASP finds in r²SCAN, since our DFT code can't add it with our PAW files that hold 4f electrons in the core."], "caution": "Some of these results are doubtful; see the notes after them.", "structure": {"cell": {"a": 7.425, "c": 3.953}, "sites": [["Tm", "3f", 0.4036, 0, 0], ["Pt", "1a", 0, 0, 0], ["Pt", "2d", "1/3", "2/3", 0.5], ["Sn", "3g", 0.7391, 0, 0.5]], "relaxed_in": "r²SCAN", "before_relaxation": {"source": "a calculated one from the Materials Project", "space_group": "P-62m", "cell": {"a": 7.425, "c": 3.962}, "sites": [["Tm", "3f", 0.4046, 0, 0], ["Pt", "1a", 0, 0, 0], ["Pt", "2d", "1/3", "2/3", 0.5], ["Sn", "3g", 0.7394, 0, 0.5]]}}, "values": {"formation_energy_eV_per_atom": -1.193, "energy_above_hull_meV_per_atom": 0, "band_gap_eV": 0.0, "states_at_fermi_level_per_eV_per_atom": 0.29, "unenhanced_sommerfeld_coefficient_mJ_per_K2_per_mol_of_atoms": 0.67, "density_g_per_cm3": 12.74, "volume_Å3_per_atom": 20.97, "magnetic_order_without_4f_moments": "none", "formation_energy_with_spin_orbit_eV_per_atom": -1.174, "band_gap_with_spin_orbit_eV": 0.0, "states_at_fermi_level_with_spin_orbit_per_eV_per_atom": 0.29, "dimensions_of_bonding": 3, "is_polar": false, "nearest_neighbours_Å": {"Pt–Sn": 2.77, "Tm–Pt": 3.0}, "neighbours": {"Tm": "5 Pt at 3.00 Å and 6 Sn (2 at 3.18 and 4 at 3.29 Å)", "Pt1": "6 Sn at 2.77 Å and 3 Tm at 3.00 Å", "Pt2": "3 Sn at 2.78 Å and 6 Tm at 3.00 Å", "Sn": "4 Pt (2 at 2.77 and 2 at 2.78 Å), 6 Tm (2 at 3.18 and 4 at 3.29 Å) and 2 Sn at 3.36 Å"}, "shortest_distances_of_other_pairs_Å": {"Tm–Tm": 3.91, "Pt–Pt": 3.95}, "lowest_mixture_of_other_formulas": [{"formula": "Tm3Pt2Sn3", "space_group": "P-62m", "share_of_atoms": 0.667, "formation_energy_eV_per_atom": -1.049, "structure_is_from": "Alexandria"}, {"formula": "TmPt2Sn", "space_group": "P6_3/mmc", "share_of_atoms": 0.333, "formation_energy_eV_per_atom": -1.112, "structure_is_from": "OQMD"}], "energy_above_that_mixture_meV_per_atom": -123}, "notes_on_the_results": {"notes": ["Learned potentials relaxed some other structures of this formula and put them higher, and DFT didn't calculate them, so one may still be lower. The nearest is in space group Pnma, and is estimated to lie about 30 meV per atom higher.", "The relaxed crystal is itself among the listed phases, one from the Materials Project, and the Materials Project or the COD lists a sample in its space group.", "No lower state came from starting with parallel spins."]}, "run_times": {"relaxation_and_ground_state": ["Our DFT code, r²SCAN single point, 5 runs (9 atoms): from 11 s (225 k-points, light settings) to 36 s (225 k-points, spin-polarised, light settings) on 4 vCPUs (AMD EPYC), summing to 2.1 min.", "Our DFT code, r²SCAN relaxation (9 atoms, 250 k-points, 5 steps): 30 s on 4 vCPUs (AMD EPYC).", "Our DFT code, r²SCAN single point with band energies (9 atoms, 270 k-points, bands at 128 k-points): 21 s on 16 vCPUs (AMD EPYC)."]}}